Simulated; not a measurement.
{"formula": "AlTi2V2S8", "space_group": "Imm2", "property": "refractive index and optical absorption", "method": {"name": "r²SCAN by independent particles, moved to HSE06's gap, without excitons, local fields, phonons or spin–orbit coupling", "program": "dft", "known_error": "Our tests don't cover a spectrum that fails its checks."}, "notes": ["Optical spectrum by independent particles, in the DFT code with r²SCAN, without excitons, local fields, phonons or spin–orbit coupling. Every transition is moved up by 0.89 eV, which makes the least direct gap 1.01 eV, as in HSE06. That is also its band gap.", "HSE06 can open a false gap in a magnetic chalcogenide, pnictide or intermetallic compound of V, Cr, Fe, Co or Ni that is really a metal, or make a real gap far too wide: in one of our tests three times the measured one.", "The remaining notes are on the crystal's structure and ground state.", "r²SCAN can choose the wrong magnetic order, or give one to a crystal that really has none."], "caution": "Some of these results are doubtful; see the notes after them.", "structure": {"cell": {"a": 6.974, "b": 7.026, "c": 9.964}, "sites": [["Al", "2a", 0, 0, 0], ["Ti", "4d", 0, 0.2284, 0.3862], ["V", "4c", 0.2193, 0, 0.6069], ["S", "4c", 0.2437, 0, 0.3674], ["S", "4c", 0.2578, 0, 0.8594], ["S", "4d", 0, 0.2557, 0.6175], ["S", "4d", 0, 0.271, 0.1255]], "relaxed_in": "r²SCAN", "starting_structure": "a guess, made by putting other elements into another crystal's structure, and relaxing or resizing it with learned potentials"}, "values": {"refractive_index_at_589_nm": null, "onset_of_direct_absorption_at_1_per_μm_eV": null}, "ground_state": {"method": "r²SCAN", "program": "dft", "energy_above_hull_meV_per_atom": 0, "magnetic_order": "antiferromagnetic"}, "notes_on_the_results": {"notes": ["The unshifted direct gap is under 0.15 eV. The dipoles grow as one over that gap, and a shift doesn't shrink them, so the absorption near the edge can be far too high. So none of the figures in these notes is given as a value.", "The transition across r²SCAN's least direct gap is weak: its Kane energy 2|p|²/m is 0.01 eV, as a mean over polarisations (0.00 along a, 0.03 along b and 0.00 along c). The first one at that point whose mean Kane energy is 1 eV or more lies 1.62 eV higher.", "Averaged over polarisations, absorption reaches 1 per μm (10⁴ cm⁻¹) at 1.22 eV, which is 0.21 eV above the band gap of 1.01 eV, and 10 per μm at 2.04 eV. At 589 nm (2.10 eV) it is 14 per μm.", "Some polarisation reaches 1 per μm at 1.01 eV, and at 1.65 eV all of them do, a spread of 0.64 eV. By axis, it is first reached at 1.29 eV along a, 1.01 eV along b and 1.65 eV along c. In between, the strongest absorption falls back to 1.5 per μm, at 1.16 eV.", "Up to 8 eV, the mean ε₂, smoothed by 0.1 eV, has peaks of 7.2 at 2.3 eV, 7.6 at 3.9 eV and 11 at 5.4 eV.", "With the ions held, the mean permittivity is 9.03 in the static limit, for a long-wave index of 3.01 and a birefringence of 0.090. At 589 nm the mean refractive index is 3.82 (4.29 along a, 3.30 along b and 3.81 along c), with a birefringence of 0.985. That photon's energy lies above the direct gap, so the index there is the real part of a complex one, and can change fast with the wavelength. The mean index doesn't rise from 656 nm to 486, where it is 3.57 and 3.11, so it has no Abbe number.", "Sunlight (AM1.5G) offers 47.7 mA/cm² above the band gap of 1.01 eV, of which a film 500 nm thick on a mirror, with no reflection at its front, absorbs 39.9. With only the radiative loss of a perfect absorber with that gap, the film's efficiency would be 26.2%.", "The shift exceeds the gap that it corrects, so the strength of the absorption near the edge is uncertain. In a magnet one shift for all transitions is crude, and those within an ion's own shell, which colour many such crystals, are missing.", "The remaining notes are on the crystal's structure and ground state.", "Calculated moments can open a gap as narrow as this crystal's in one that is really a metal, as r²SCAN's do in TaSe₂, though a real gap may also be wider."]}, "run_times": {"this_property": ["HSE06 single point with band energies (26 atoms, 3×3×3 k-mesh, bands at 8 k-points, spin-polarised): 1.9 min on 16 vCPUs (AMD EPYC).", "r²SCAN single point with independent-particle optics (26 atoms, 192 k-points, 237 bands, k·p interpolation between the k-points, spin-polarised): 3.7 min on 16 vCPUs (AMD EPYC).", "r²SCAN single point with independent-particle optics (26 atoms, 192 k-points, 1 k-point for the optics, 72 empty bands, spin-polarised): 2.5 min on 16 vCPUs (AMD EPYC).", "Together these used 2.1 vCPU-hours."]}}